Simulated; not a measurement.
{"formula": "CsNaTcCl6", "space_group": "P-31c", "property": "electric field gradients and quadrupole couplings", "method": {"name": "r²SCAN+rVV10", "program": "dft", "known_error": "In our tests on 74 crystals, none a known magnet or with a U, 83 quadrupole couplings lay typically 10% from the measured ones, but small ones can be far off, and in four salts with nearly degenerate d orbitals Fe's Mössbauer splittings were mostly 1.6 to 3 times too large."}, "notes": ["The gradients are for atoms at rest. Vzz is the tensor's principal value of largest size. A coupling is the size of eQVzz/h, for the isotope's tabulated quadrupole moment Q (Stone, IAEA, INDC(NDS)-0833, 2021).", "The gradients are those of the magnetic state, whose order, uneven filling of the orbitals or slight distortion can give a site a gradient or an asymmetry that the structure's symmetry forbids. Where it makes a site's atoms differ, the largest is given. An NQR line leaves out the hyperfine field of that order, which would split it.", "The remaining notes are on the crystal's structure and ground state.", "Without a U, the gap in r²SCAN+rVV10 of a compound with moments on an open d shell can be several times too narrow.", "r²SCAN+rVV10 can choose the wrong magnetic order, or give one to a crystal that really has none."], "structure": {"cell": {"a": 6.734, "c": 14.97}, "sites": [["Cs", "2b", 0, 0, 0], ["Na", "2c", "1/3", "2/3", 0.25], ["Tc", "2d", "2/3", "1/3", 0.25], ["Cl", "12i", 0.0429, 0.3864, 0.658]], "relaxed_in": "r²SCAN+rVV10", "starting_structure": "a calculated one from the Alexandria database"}, "values": {"sites": {"Cs": {"Vzz_1e21_V_per_m2": -5.93, "asymmetry": 0.0, "isotope": "133Cs", "quadrupole_coupling_size_MHz": 0.492, "highest_NQR_line_MHz": 0.105}, "Na": {"Vzz_1e21_V_per_m2": 0.39, "asymmetry": 0.01, "isotope": "23Na", "quadrupole_coupling_size_MHz": 0.974, "highest_NQR_line_MHz": 0.487}, "Tc": {"Vzz_1e21_V_per_m2": -0.28, "asymmetry": 0.01, "isotope": "99Tc", "quadrupole_coupling_size_MHz": 0.869, "highest_NQR_line_MHz": 0.145}, "Cl": {"Vzz_1e21_V_per_m2": 15.4, "asymmetry": 0.1, "Vzz_axis": "towards a neighbouring Tc", "isotope": "35Cl", "quadrupole_coupling_size_MHz": 30.5, "highest_NQR_line_MHz": 15.3}}}, "ground_state": {"method": "r²SCAN+rVV10", "program": "dft", "energy_above_hull_meV_per_atom": 74, "magnetic_order": "antiferromagnetic"}, "notes_on_the_results": {"notes": ["Among the atoms of Cl, Vzz lies along 6 different directions.", "By Löwdin's projections, Cl's p orbital along the axis of Vzz holds 1.64 electrons, and the two across it 1.91 each on average. These counts move charge from anions to cations, so they compare only between sites with like neighbours, and to about 0.03 electron. In our tests such counts followed large changes of a gradient, but not always those of about 10%."]}, "run_times": {"this_property": ["r²SCAN+rVV10 single point with electric field gradients (36 atoms, 54 k-points, spin-polarised): 91 s on 16 vCPUs (Intel Xeon).", "r²SCAN+rVV10 single point (36 atoms, 54 k-points, spin-polarised): 1.8 min on 16 vCPUs (Intel Xeon).", "Together these used 53 vCPU-minutes."]}}